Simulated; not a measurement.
{"formula": "LaGaSi", "space_group": "P6_3/mmc", "property": "optical response and colour of a metal", "method": {"name": "r²SCAN", "program": "dft", "known_error": "In our tests on 21 metals, its reflectance near 633 nm missed the measured one by 4 percentage points in the median, but by 19 to 28 in copper, TiN and AuAl₂, and in an earlier test by 38 in VN."}, "notes": ["The spectrum is that of independent particles, without local fields or spin–orbit coupling. The free electrons' damping isn't calculated, but taken as 0.1 eV. The transitions between bands are smeared by 0.1 eV, and their lifetimes, which would smooth peaks and dips, are left out.", "A reflectance is a flat surface's at normal incidence, and the colour is that of its mirror reflection in daylight. They and ε are means over polarisations. The film is free-standing and has that mean ε, and the sunlight is AM1.5G. The sphere is far smaller than the wavelength, and a value for a range is a mean over photon energy. The dip is the lowest clear local minimum from 390 to 750 nm, and its place is only rough.", "r²SCAN misplaces the f levels of La, so the transitions from or to them are unreliable.", "The lowest plasmon is taken as the first energy at which ε₁ rises through zero with an ε₂ under 2, or under 5 if that zero is sharp. The strongest peak of energy loss can lie far higher. Over 8 eV ε₁ often grazes zero, so the plasmon can be many eV wide, and another zero could have counted. Its energy hasn't been tested against measurement."], "caution": "The crystal's structure or ground state is in some doubt; see the notes after the results.", "structure": {"cell": {"a": 4.169, "c": 17.926}, "sites": [["La", "2a", 0, 0, 0], ["La", "2b", 0, 0, 0.25], ["Ga", "4f", "1/3", "2/3", 0.1288], ["Si", "4f", "1/3", "2/3", 0.6215]], "relaxed_in": "r²SCAN", "starting_structure": "a calculated one from the Alexandria database"}, "values": {"unscreened_plasma_energy_of_free_electrons_eV": 3.06, "least_unscreened_plasma_energy_over_polarisations_eV": 2.58, "polarisation_of_plasmon_and_onset": "across c", "lowest_plasmon_eV": 13.99, "interband_onset_eV": null, "reflectance_percent": {"450 nm": 41, "550 nm": 50, "633 nm": 53, "650 nm": 53}, "permittivity_at_633_nm": {"ε1": -0.81, "ε2": 15}, "dip_in_reflectance": {"wavelength_nm": 480, "reflectance_percent": 38}, "interband_ε2": {"0.5 eV": 53, "0.75 eV": 42, "1 eV": 35, "1.25 eV": 31, "1.5 eV": 32, "2 eV": 15, "3 eV": 13, "5 eV": 7.3}, "plasmonic_quality_−ε1/ε2_at_633_nm": 0.05, "colour_CIELAB": {"L*": 76, "a*": 3, "b*": 10, "C*": 10}, "sunlight_absorbed_by_an_opaque_piece_percent": 44, "daylight_through_a_10_nm_film_percent": 32, "width_of_hyperbolic_range_eV": 0.0, "absorption_of_a_small_sphere_in_water_um2_per_um3": {"400 to 700 nm": 18, "700 to 1350 nm": 5.1}, "mean_interband_ε2_from_800_to_2500_nm": 37}, "ground_state": {"method": "r²SCAN", "program": "dft", "energy_above_hull_meV_per_atom": 11, "magnetic_order": "none"}, "notes_on_the_results": {"notes": ["The free electrons' plasma energy is 3.06 eV (3.3 across c and 2.6 along c). The plasmon is given for light polarised across c, where the crystal conducts best. That polarisation's ε₁ first rises through zero at 1.84 eV, but with an ε₂ of 15 that is too damped to count as a plasmon. The lowest zero that is sharp, or has little loss, is the plasmon at 13.99 eV.", "Up to 8 eV, the mean ε₂ of the transitions between bands has a local peak of 15 at 3.4 eV. For light polarised across c, the ε₂ of the transitions between bands is already over 1 at 0.3 eV, the lowest energy that is looked at, so no onset is given. A clear window, in which it stays under 1 just above the plasmon, is looked for only where the plasmon lies under 5 eV.", "At 633 nm, by axis, ε is 3.0 + 16i across c and −8.5 + 13i along c. Depending on the polarisation, it reflects 47% across c and 63% along c, a contrast of 16 points.", "Between 0.5 and 5 eV, a small sphere of it in water absorbs with its most prominent peak at 2.36 eV, where its cross-section for each volume is 23 μm² per μm³ and ε is −1.2 + 5.9i for the polarisation that absorbs most. By 5 eV that cross-section has risen further, to 64. The sphere's plasmon needs ε₁ near −3.5 and a small ε₂.", "From 4.71 eV to 5.81 eV, ε₁ is negative for one polarisation and positive for another, and that is the widest of several such stretches. But to count as hyperbolic it has to be larger in size than ε₂ in both, and no such range is 0.05 eV wide. Within that stretch it comes nearest at 5.16 eV, where ε is −3.5 + 6.3i across c and 2.5 + 8.0i along c.", "The remaining notes are on the crystal's structure and ground state.", "The crystal lies 11 meV per atom above another structure of this formula, one from the Materials Project in space group I4_1md."]}, "run_times": {"this_property": ["r²SCAN single point with independent-particle optics (12 atoms, 363 k-points, 182 bands, k·p interpolation between the k-points): 3.2 min on 4 vCPUs (Intel Xeon)."]}}